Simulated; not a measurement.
{"formula": "Ce6Si4S17", "space_group": "P-1", "property": "a calculation that gave no result", "of": "relaxed structure and ground state", "method": {"name": "HSE06+D3", "program": "The DFT code and perhaps", "in_general": "The crystal is relaxed with density functional theory in a plane-wave PAW code, using HSE06+D3, with spin. That is HSE06, a hybrid functional with a quarter of exact exchange at short range, with the D3(BJ) correction for dispersion forces. DFT starts from a learned potential's guess (PET-MAD or PET-OMat) where that lies near the starting structure, and from the starting structure too where the guess goes far. A few collinear magnetic orders are tried wherever a moment survives, and the relaxation keeps the starting symmetry unless such an order lowers it. All this is at 0 K, for perfectly ordered crystals, without zero-point energy, spin–orbit coupling or a Hubbard U. Here r²SCAN+rVV10 relaxes each crystal first and searches its magnetic orders. HSE06+D3 then relaxes it again on a coarser k-mesh, and its energy is corrected to the usual mesh by the change that r²SCAN+rVV10 shows between the two. That leaves an error of about 2 meV per atom in an insulator, and up to 20 in a metal. Where both functionals give a crystal no moments and a gap of over 0.15 eV, and r²SCAN+rVV10 shows that the coarser mesh displaces its structure, that is corrected in the same way. D3's coefficients go by a smooth count of each atom's neighbours, in which each is weighed by its distance against the two covalent radii. That can be far from the usual coordination number, which therefore doesn't show whether they are steady. In many salts of Tl⁺, In⁺, Ge²⁺ and Mo⁶⁺ the count falls enough, as the cell swells, for the coefficients to grow. That can give a false, swollen minimum, as in rock-salt TlCl, where Tl's six bonds count as fewer than three. Its volume comes out 19% above r²SCAN+rVV10's. A ground state's report says so where that may have happened."}, "notes": ["Its times may leave out other runs that it had begun."], "structure": {"relaxed_in": null, "starting_structure": "a measured one from the Crystallography Open Database", "before_relaxation": {"space_group": "P-1", "cell": {"a": 8.958, "b": 10.002, "c": 14.265, "alpha": 82.19, "beta": 86.89, "gamma": 89.51}, "sites": [["Ce", "2i", 0.0225, 0.2687, 0.4591], ["Ce", "2i", 0.0816, 0.5789, 0.1666], ["Ce", "2i", 0.1061, 0.8846, 0.8183], ["Ce", "2i", 0.3303, 0.9135, 0.3421], ["Ce", "2i", 0.372, 0.569, 0.6733], ["Ce", "2i", 0.4467, 0.2395, 0.0006], ["Si", "2i", 0.2311, 0.9382, 0.0987], ["Si", "2i", 0.25, 0, 0.5846], ["Si", "2i", 0.2513, 0.559, 0.9227], ["Si", "2i", 0.2735, 0.5567, 0.3949], ["S", "2i", 0.0097, 0.8719, 0.1133], ["S", "2i", 0.0137, 0.9964, 0.6229], ["S", "2i", 0.0422, 0.6473, 0.9524], ["S", "2i", 0.0718, 0.6453, 0.721], ["S", "2i", 0.1059, 0.7, 0.346], ["S", "2i", 0.1841, 0.4821, 0.5327], ["S", "2i", 0.2477, 0.1134, 0.1681], ["S", "2i", 0.2585, 0.3851, 0.8502], ["S", "2i", 0.2946, 0.8095, 0.5402], ["S", "2i", 0.2972, 0.4107, 0.3047], ["S", "2i", 0.3117, 0.1351, 0.4627], ["S", "2i", 0.3215, 0.9808, 0.9572], ["S", "2i", 0.3407, 0.5015, 0.0567], ["S", "2i", 0.3555, 0.0297, 0.7074], ["S", "2i", 0.3674, 0.7844, 0.1666], ["S", "2i", 0.3855, 0.7114, 0.8395], ["S", "2i", 0.4818, 0.652, 0.3981]]}}, "notes_on_the_results": {"notes": ["It was stopped before it finished."]}, "run_times": {"this_calculation": ["The learned potential PET-MAD, first guess at the structure, which DFT may not use (54 atoms): 14 s on 4 vCPUs (Intel Xeon).", "r²SCAN+rVV10 single point, 90 runs (54 atoms): from 17 min to 2.4 h (both of those: 12 k-points, spin-polarised, light settings) on 16 vCPUs, summing to 70 h.", "r²SCAN+rVV10 single point, 4 runs (54 atoms, spin-polarised): from 52 min (48 k-points) to 2.4 h (36 k-points) on 32 vCPUs, summing to 6.0 h.", "r²SCAN+rVV10 relaxation, with its SCF unconverged (54 atoms, 18 k-points, spin-polarised): 14 min on 16 vCPUs (Intel Xeon).", "r²SCAN+rVV10 relaxation (54 atoms, 18 k-points, spin-polarised, 9 steps): 2.8 h on 32 vCPUs (Intel Xeon).", "r²SCAN+rVV10 single point, with its SCF unconverged, 10 runs (54 atoms): from 4.0 min (12 k-points, spin-polarised, light settings) to 1.8 h (36 k-points, spin-polarised) on 16 vCPUs, summing to 4.6 h.", "HSE06+D3 single point, with its SCF unconverged, 4 runs (54 atoms, 4 k-points, spin-polarised): 3.0 to 8.5 min each on 32 vCPUs, summing to 21 min.", "PBEsol+U single point, with its SCF unconverged, 4 runs (54 atoms, 4 k-points, spin-polarised): 21 to 57 min each on 16 vCPUs (Intel Xeon), summing to 2.4 h.", "PBEsol+U single point, 4 runs (54 atoms, 4 k-points, spin-polarised): 99 s to 54 min each on 16 vCPUs, summing to 78 min.", "PBEsol+U search for the lowest filling of the orbitals, 2 runs (54 atoms, 4 k-points, spin-polarised, light settings): 55 to 56 min each on 16 vCPUs (Intel Xeon).", "HSE06+D3 single point, 2 runs (54 atoms, 4 k-points, spin-polarised): 57 min to 2.7 h each on 32 vCPUs (AMD EPYC).", "HSE06+D3 relaxation, with its SCF unconverged (54 atoms, 4 k-points, spin-polarised): 8.1 min on 32 vCPUs (AMD EPYC).", "HSE06+D3 relaxation, unfinished (54 atoms, 4 k-points, spin-polarised): 10 h on 32 vCPUs (AMD EPYC).", "Together these used 2022 vCPU-hours."]}}